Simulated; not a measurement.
{"fragment": "CH3OH", "formula": "CH4O", "face": "RuAl(110)", "about": "Part of a network of reactions for the thermal atomic layer deposition of RuAl on itself. The slab was cut from the crystal at rev-vdW-DF2's lattice (a = 2.993 Å), and is 6.3 Å thick, with its lowest 50% of atoms held and Al and Ru outermost. In rev-vdW-DF2 its surface energy is 42% above that of the lowest face that was tried, (100), at chemical potentials midway between those of the film's equilibria with its two neighbouring solids. In rev-vdW-DF2's tests of this slab with Cl, CO and an adatom, a finer k-mesh than the energies' moved an energy of adsorption by up to 0.007 eV (0.4%), a wider cell (where the site was the same) by 0.01 eV (0.6%), and more held layers by 0.05 eV (2.7%), where the percentages are of those energies' mean size. The clean slab has no moment in rev-vdW-DF2, but r²SCAN+rVV10 has a magnetic state that is 1 meV an atom lower, which isn't used.", "method": "Plane-wave PAW DFT. rev-vdW-DF2 made the structures and vibrations, from starts that learned potentials proposed, and r²SCAN+rVV10, optB88-vdW and RPBE are single points on those structures. optB88-vdW is close kin to rev-vdW-DF2, so their agreement shows little, and RPBE has no dispersion, so it binds large fragments too weakly. A star marks what is adsorbed. Each fragment is alone in its cell on a clean face, where a film that grows is crowded and rough. Energies are electronic, with no zero-point energy unless they say so. The slab is Al32Ru32, with its lowest 32 atoms held, in a cell of 1.01 nm² by 25 Å, with a dipole correction. Its k-mesh is 2×2 shifted for structures and 3×3 for energies, which are extrapolated from a Gaussian smearing of 0.2 eV. Each energy had a search for lower electronic states. rev-vdW-DF2's also tested for a magnet, and the other methods have spin only where it found one. Free molecules and solids were relaxed in rev-vdW-DF2 too, in cells and meshes of their own, and each method has one cutoff for them and the slab. Atoms count as bonded within 1.22 times the sum of their covalent radii plus 0.1 Å, and hollows of different stacking aren't told apart. Wavenumbers are with the slab held still, so by the reduced mass the stretch of a bond to one of its atoms is too low, by up to about half where that atom is much the lighter.", "search": "The learned potential PET-MAD relaxed 40 starts, which were made by docking it at random sites. It then tried 16 changes to the lowest. Another learned potential relaxed 96 more starts. DFT relaxed 5 of the proposed structures.", "known_errors": ["Against 9 binding energies of H, O and small molecules on Ru, Rh and Ir, derived from measurements, the mean absolute error was 0.33 eV (29% of the mean size) in rev-vdW-DF2, 0.49 (43%) in r²SCAN+rVV10, 0.33 (29%) in optB88-vdW and 0.29 (25%) in RPBE. In rev-vdW-DF2, all of them were too strong. RPBE's error is mostly that of NH₃ and two alkanes, which it binds too weakly or not at all. In rev-vdW-DF2, 7 differences between them of over 0.2 eV (0.61 on average) were 25% off, and 100% had the right sign. So rev-vdW-DF2 missed our pass mark (0.2 eV and 25%, with differences under 50% off and 85% right in sign). Trends between faces are barely tested. No measured case had a halogen, a precursor or a large ligand, or was on Mo or a compound.", "A random 75 early fragments were searched again, about three times as hard and from another seed. In rev-vdW-DF2 that found a state over 0.1 eV lower (3% of a mean formation energy) in 6 of them, by at most 0.8 eV. The larger ones among them had had about 50 to 65 starts on PET-MAD, where later ones have 112."], "adsorption_energy_eV": {"reaction": "CH3OH(g) → CH3OH*", "rev-vdW-DF2": -0.7, "r²SCAN+rVV10": -0.82, "optB88-vdW": -0.72, "RPBE": -0.16, "range": "0.66 eV, 110% of their mean size (0.12 eV without RPBE)", "signs": "agree"}, "formation_energy_eV": {"reaction": "CH4(g) + H2O(g) → CH3OH* + H2(g)", "rev-vdW-DF2": 0.48, "r²SCAN+rVV10": 0.46, "optB88-vdW": 0.43, "RPBE": 1.13, "range": "0.70 eV, 112% of their mean size (0.05 eV without RPBE)", "signs": "agree"}, "desorption": {"about": "Whole, by detailed balance with an ideal gas, assuming that every collision sticks with no barrier, on 15 sites a nm². It may react sooner. The adsorbate's atoms vibrate harmonically on a rigid slab, with imaginary modes and those under 50 cm⁻¹ raised to that, which understates the entropy of what is loosely bound.", "°C": [200, 300, 400], "rev-vdW-DF2_zero_point_change_on_adsorbing_eV": 0.05, "free_energy_of_adsorption_at_10_Pa_eV": {"rev-vdW-DF2": [0.49, 0.72, 0.95], "r²SCAN+rVV10": [0.36, 0.59, 0.82], "optB88-vdW": [0.47, 0.7, 0.93]}, "log10_rate_constant_per_s": {"rev-vdW-DF2": [9.3, 10.4, 11.2], "r²SCAN+rVV10": [8.0, 9.3, 10.2], "optB88-vdW": [9.1, 10.2, 11.0], "range": [1.3, 1.1, 1.0]}, "unbound_at_this_structure_or_too_weakly_bound_for_a_rate_in": ["RPBE"]}, "in_rev-vdW-DF2": {"bonded": "O to 1 Ru", "bonds_to_the_slab_Å": {"O5–Ru(s)": [2.28]}, "own_bonds_Å": {"C1–H2": 1.1, "C1–H3": 1.1, "C1–H4": 1.1, "C1–O5": 1.44, "O5–H6": 0.98}, "bader_charge_e": 0.02, "bader_charges_e": {"C1": 0.45, "H2": 0.04, "H3": 0.02, "H4": 0.02, "O5": -1.07, "H6": 0.56}, "work_function_eV": {"clean": 4.91, "with_it": 4.17}, "d_band_centre_of_the_bonded_atoms_when_clean_eV": -0.83, "largest_move_of_a_slab_atom_Å": 0.11, "wavenumbers_cm-1": "50 69 97 163 188 250 463 969 1036 1130 1293 1411 1431 1444 2921 2997 3039 3591", "poses_and_their_eV_above_it_on_the_structures_mesh": [["O to 1 Ru", 0.0], ["O to 1 Al", 0.2]], "structure_Å": "C1 0.00 0.00 3.24; H2 -0.85 -0.66 3.02; H3 0.94 -0.55 3.05; H4 -0.04 0.34 4.28; O5 -0.13 1.13 2.35; H6 0.60 1.76 2.51; Ru(s) -0.13 0.97 0.08"}, "run_times": ["a search for a fragment's poses with the learned potential PET-MAD (70 atoms): 190 s on 16 vCPUs (Intel Xeon).", "relaxations with a learned potential, and not DFT (70 atoms): 7 s on one shared H100.", "rev-vdW-DF2 relaxation of a slab, 6 runs (64 to 70 atoms): 22 to 171 s each on 16 vCPUs (AMD EPYC, Intel Xeon).", "rev-vdW-DF2 single point on a slab, with a search for lower electronic states, 3 runs (64 to 70 atoms): 15 to 615 s each on 16 vCPUs (AMD EPYC, Intel Xeon).", "r²SCAN+rVV10 single point on a slab, with a search for lower electronic states, 2 runs (64 to 70 atoms): 202 to 295 s each on 16 vCPUs (Intel Xeon).", "optB88-vdW single point on a slab, with a search for lower electronic states, 2 runs (64 to 70 atoms): 29 to 52 s each on 16 vCPUs (AMD EPYC, Intel Xeon).", "RPBE single point on a slab, with a search for lower electronic states, 2 runs (64 to 70 atoms): 24 to 39 s each on 16 vCPUs (AMD EPYC).", "rev-vdW-DF2 force constants of an adsorbate by finite differences in the DFT code (70 atoms): 711 s on 16 vCPUs (Intel Xeon)."]}